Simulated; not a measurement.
{"formula": "Mg3Pd4In4", "space_group": "Immm", "property": "optical response and colour of a metal", "method": {"name": "r²SCAN", "program": "dft", "known_error": "In our tests on 21 metals, its reflectance near 633 nm missed the measured one by 4 percentage points in the median, but by 19 to 28 in copper, TiN and AuAl₂, and in an earlier test by 38 in VN."}, "notes": ["The spectrum is that of independent particles, without local fields or spin–orbit coupling. The free electrons' damping isn't calculated, but taken as 0.1 eV. The transitions between bands are smeared by 0.1 eV, and their lifetimes, which would smooth peaks and dips, are left out.", "A reflectance is a flat surface's at normal incidence, and the colour is that of its mirror reflection in daylight. They and ε are means over polarisations. The film is free-standing and has that mean ε, and the sunlight is AM1.5G. The sphere is far smaller than the wavelength, and a value for a range is a mean over photon energy.", "The lowest plasmon is taken as the first energy at which ε₁ rises through zero with an ε₂ under 2, or under 5 if that zero is sharp. The strongest peak of energy loss can lie far higher. Over 8 eV ε₁ often grazes zero, so the plasmon can be many eV wide, and another zero could have counted. Its energy hasn't been tested against measurement."], "values": {"unscreened_plasma_energy_of_free_electrons_eV": 5.63, "least_unscreened_plasma_energy_over_polarisations_eV": 4.79, "polarisation_of_plasmon_and_onset": "along c", "lowest_plasmon_eV": 11.0, "interband_onset_eV": null, "reflectance_percent": {"450 nm": 66, "550 nm": 69, "633 nm": 72, "650 nm": 73}, "permittivity_at_633_nm": {"ε1": -16, "ε2": 16}, "interband_ε2": {"0.5 eV": 88, "0.75 eV": 63, "1 eV": 49, "1.25 eV": 29, "1.5 eV": 24, "2 eV": 15, "3 eV": 7.6, "5 eV": 4.6}, "plasmonic_quality_−ε1/ε2_at_633_nm": 0.97, "colour_CIELAB": {"L*": 87, "a*": 0, "b*": 4, "C*": 4}, "sunlight_absorbed_by_an_opaque_piece_percent": 25, "daylight_through_a_10_nm_film_percent": 26, "width_of_hyperbolic_range_eV": 0.0, "absorption_of_a_small_sphere_in_water_um2_per_um3": {"400 to 700 nm": 19, "700 to 1350 nm": 3.0}, "mean_interband_ε2_from_800_to_2500_nm": 47}, "structure": {"cell": {"a": 3.182, "b": 8.035, "c": 16.28}, "sites": [["Mg", "2a", 0, 0, 0], ["Mg", "4j", 0.5, 0, 0.4065], ["Pd", "4h", 0, 0.2107, 0.5], ["Pd", "4i", 0, 0, 0.262], ["In", "8l", 0, 0.3072, 0.3403]], "relaxed_in": "r²SCAN", "starting_structure": "a calculated one from the Alexandria database"}, "ground_state": {"method": "r²SCAN", "program": "dft", "energy_above_hull_meV_per_atom": 69, "magnetic_order": "none"}, "notes_on_the_results": {"notes": ["The free electrons' plasma energy is 5.63 eV (5.8 along a, 4.8 along b and 6.2 along c). The plasmon is given for light polarised along c, where the crystal conducts best. With the transitions between bands, the lowest plasmon lies at 11.00 eV, where that polarisation's ε₁ rises through zero and ε₂, with the free electrons' part, is 1.2.", "For light polarised along c, the ε₂ of the transitions between bands is already over 1 at 0.3 eV, the lowest energy that is looked at, so no onset is given. A clear window, in which it stays under 1 just above the plasmon, is looked for only where the plasmon lies under 5 eV.", "At 633 nm, depending on the polarisation, it reflects 74% along a, 75% along b and 68% along c, a contrast of 7 points.", "The absorption of a small sphere of it in water has no strong, clear peak between 0.5 and 5 eV, but rises to 113 μm² per μm³ by 5 eV. The sphere's plasmon needs ε₁ near −3.5 and a small ε₂."]}, "run_times": {"this_property": ["r²SCAN single point with independent-particle optics (11 atoms, 320 k-points, 160-point k-mesh for the optics, 159 bands, k·p interpolation between the k-points): 2.0 min on 4 vCPUs (Intel Xeon)."]}}